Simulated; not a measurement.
{"material": "amorphous Hf₀.₆Y₀.₄O₁.₈ on 4H-SiC", "family": "amorphous insulators on GaN and silicon carbide", "design": {"channel": "4H-SiC", "host": "Hf", "guest": "Y", "share": 0.4, "nitrogen": 0}, "what": "one periodic stack of partly crystallised Hf₀.₆Y₀.₄O₁.₈ and 4H-SiC(0001), with two interfaces", "formula": "Hf21Y14C120H24O75Si120", "method": "Quenched from the melt with the learned potential PET-MAD, and partly relaxed in r²SCAN with the channel's inner planes held. The barriers use this stack's line-up, HSE06 edges for the channel, and dielectric-dependent PBE0 edges for the vibrating glass. The channel is two mirrored halves, whose backs are capped with hydrogen and face each other across a gap.", "check_against_measurements": {"summary": "Barriers for holes were compared with 18 photoemission values from three groups, mostly of simple oxides on GaN. A change of insulator within one group's values was 0.63 eV off, against 1.03 eV for predicting no change, but among the metal oxides alone it was hardly better than predicting no change. Barriers for electrons failed the same check (1.6 eV off, no better than no change), and oxynitrides, the interface's own dipole and the other properties are unchecked.", "properties": {"barrier for holes": {"bar": "missed, with an error in a change of 0.63 eV, where 0.5 was allowed and predicting no change gives 1.03", "least_change_taken_as_resolved": "0.65 eV"}}, "failed": {"barrier for electrons": "an error in a change of 1.63 eV, against a bar of 0.50 and 1.60 for predicting no change"}}, "known_limit": "Against 12 measured cases on GaN and SiC, ten of this method's conduction edges were within about 0.8 eV, as often high as low. MgO's was about 3 eV too low, and that of an oxide of Al and Ti 1.5 eV too high. So a change in the barrier for electrons between insulators was no better than predicting none.", "caveats": ["By our own rule, a cell is partly crystallised if its cations' strongest Bragg peak is over half a perfect crystal's. Glassy ones have 0.15 to 0.4 of it, and some lie between.", "The hybrid's gaps of these glasses can miss those of real films by about 2 eV either way. Silica's is 9.9 eV against a measured 8.9 (Afanas'ev and Stesmans, 2000), and MgO's barriers on GaN are 2.3 eV for holes and 0.1 for electrons, against a measured 1.2 and 2.8 (Supardan and colleagues, 2019)."], "against_photoemission": "This very pair wasn't compared. In the check's HfO₂ on 4H-SiC, the insulator's conduction edge over the channel's valence edge is 0.23 eV above one group's measured value, and the barrier for holes is 0.57 eV above one group's measured value. This design may miss by another amount.", "quench_ps": 13.8, "partly_crystallised": true, "strongest_bragg_peak_of_the_cations": 0.604, "barriers_ev": {"electrons": 0.681, "holes": 2.41}, "r2scan_gap_at_one_k_point_ev": 2.616, "largest_force_left_ev_angstrom": 0.042, "structure_from_learned_potential": {"lattice_angstrom": [[9.228, 5.328, 0.0], [-9.228, 5.328, 0.0], [0.0, 0.0, 44.555]], "sites_fractional": [["Si", 0.9986, 0.5001, 0.6168], ["Si", 0.1757, 0.8348, 0.6153], ["Si", 0.9981, 0.0017, 0.614], ["Si", 0.1697, 0.3336, 0.6158], ["Si", 0.3337, 0.6636, 0.6154], ["Si", 0.3276, 0.1639, 0.6129], ["Si", 0.5075, 0.5046, 0.6155], ["Si", 0.6674, 0.8378, 0.6151], ["Si", 0.5032, 0.0108, 0.6145], ["Si", 0.6698, 0.3349, 0.6145], ["Si", 0.8369, 0.6725, 0.6148], ["Si", 0.8361, 0.1716, 0.616], ["C", 0.1671, 0.6638, 0.6015], ["C", 0.3348, 0.0022, 0.5997], ["C", 0.1648, 0.1682, 0.6], ["C", 0.3375, 0.4998, 0.6015], ["C", 0.4983, 0.8367, 0.6023], ["C", 0.5006, 0.3337, 0.6018], ["C", 0.6693, 0.6707, 0.6008], ["C", 0.8325, 0.0032, 0.6008], ["C", 0.671, 0.171, 0.6002], ["C", 0.8345, 0.503, 0.6014], ["C", 0.0059, 0.8365, 0.6014], ["C", 0.0042, 0.3368, 0.602], ["Si", 0.1664, 0.6656, 0.5589], ["Si", 0.3333, 1.0, 0.558], ["Si", 0.166, 0.1671, 0.5581], ["Si", 0.3339, 0.4999, 0.5588], ["Si", 0.4994, 0.8339, 0.5591], ["Si", 0.5003, 0.3337, 0.5587], ["Si", 0.6669, 0.6672, 0.5585], ["Si", 0.8329, 0.0007, 0.5586], ["Si", 0.6676, 0.1673, 0.5583], ["Si", 0.8337, 0.5004, 0.5588], ["Si", 0.0012, 0.8338, 0.5588], ["Si", 0.0009, 0.3341, 0.5592], ["C", 0.1667, 0.5, 0.5446], ["C", 0.3333, 0.8333, 0.5446], ["C", 0.1667, 1.0, 0.5446], ["C", 0.3333, 0.3333, 0.5446], ["C", 0.5, 0.6667, 0.5446], ["C", 0.5, 0.1667, 0.5446], ["C", 0.6667, 0.5, 0.5446], ["C", 0.8333, 0.8333, 0.5446], ["C", 0.6667, 1.0, 0.5446], ["C", 0.8333, 0.3333, 0.5446], ["C", 0.0, 0.6667, 0.5446], ["C", 0.0, 0.1667, 0.5446], ["Si", 0.1667, 0.5, 0.502], ["Si", 0.3333, 0.8333, 0.502], ["Si", 0.1667, 1.0, 0.502], ["Si", 0.3333, 0.3333, 0.502], ["Si", 0.5, 0.6667, 0.502], ["Si", 0.5, 0.1667, 0.502], ["Si", 0.6667, 0.5, 0.502], ["Si", 0.8333, 0.8333, 0.502], ["Si", 0.6667, 1.0, 0.502], ["Si", 0.8333, 0.3333, 0.502], ["Si", 0.0, 0.6667, 0.502], ["Si", 0.0, 0.1667, 0.502], ["C", 0.1667, 0.6667, 0.4879], ["C", 0.3333, 0.0, 0.4879], ["C", 0.1667, 0.1667, 0.4879], ["C", 0.3333, 0.5, 0.4879], ["C", 0.5, 0.8333, 0.4879], ["C", 0.5, 0.3333, 0.4879], ["C", 0.6667, 0.6667, 0.4879], ["C", 0.8333, 0.0, 0.4879], ["C", 0.6667, 0.1667, 0.4879], ["C", 0.8333, 0.5, 0.4879], ["C", 0.0, 0.8333, 0.4879], ["C", 0.0, 0.3333, 0.4879], ["Si", 0.1667, 0.6667, 0.4455], ["Si", 0.3333, 0.0, 0.4455], ["Si", 0.1667, 0.1667, 0.4455], ["Si", 0.3333, 0.5, 0.4455], ["Si", 0.5, 0.8333, 0.4455], ["Si", 0.5, 0.3333, 0.4455], ["Si", 0.6667, 0.6667, 0.4455], ["Si", 0.8333, 0.0, 0.4455], ["Si", 0.6667, 0.1667, 0.4455], ["Si", 0.8333, 0.5, 0.4455], ["Si", 0.0, 0.8333, 0.4455], ["Si", 0.0, 0.3333, 0.4455], ["C", 1.0, 0.5, 0.4315], ["C", 0.1667, 0.8333, 0.4315], ["C", 0.0, 0.0, 0.4315], ["C", 0.1667, 0.3333, 0.4315], ["C", 0.3333, 0.6667, 0.4315], ["C", 0.3333, 0.1667, 0.4315], ["C", 0.5, 0.5, 0.4315], ["C", 0.6667, 0.8333, 0.4315], ["C", 0.5, 1.0, 0.4315], ["C", 0.6667, 0.3333, 0.4315], ["C", 0.8333, 0.6667, 0.4315], ["C", 0.8333, 0.1667, 0.4315], ["Si", 1.0, 0.5, 0.389], ["Si", 0.1667, 0.8333, 0.389], ["Si", 0.0, 0.0, 0.389], ["Si", 0.1667, 0.3333, 0.389], ["Si", 0.3333, 0.6667, 0.389], ["Si", 0.3333, 0.1667, 0.389], ["Si", 0.5, 0.5, 0.389], ["Si", 0.6667, 0.8333, 0.389], ["Si", 0.5, 1.0, 0.389], ["Si", 0.6667, 0.3333, 0.389], ["Si", 0.8333, 0.6667, 0.389], ["Si", 0.8333, 0.1667, 0.389], ["C", 0.1667, 0.6667, 0.3749], ["C", 0.3333, 0.0, 0.3749], ["C", 0.1667, 0.1667, 0.3749], ["C", 0.3333, 0.5, 0.3749], ["C", 0.5, 0.8333, 0.3749], ["C", 0.5, 0.3333, 0.3749], ["C", 0.6667, 0.6667, 0.3749], ["C", 0.8333, 0.0, 0.3749], ["C", 0.6667, 0.1667, 0.3749], ["C", 0.8333, 0.5, 0.3749], ["C", 0.0, 0.8333, 0.3749], ["C", 0.0, 0.3333, 0.3749], ["H", 0.1667, 0.6667, 0.3509], ["H", 0.3333, 0.0, 0.3509], ["H", 0.1667, 0.1667, 0.3509], ["H", 0.3333, 0.5, 0.3509], ["H", 0.5, 0.8333, 0.3509], ["H", 0.5, 0.3333, 0.3509], ["H", 0.6667, 0.6667, 0.3509], ["H", 0.8333, 0.0, 0.3509], ["H", 0.6667, 0.1667, 0.3509], ["H", 0.8333, 0.5, 0.3509], ["H", 0.0, 0.8333, 0.3509], ["H", 0.0, 0.3333, 0.3509], ["Si", 0.0011, 0.5006, 0.9988], ["Si", 0.1711, 0.834, 0.9979], ["Si", 0.9946, 0.9978, 0.9993], ["Si", 0.1673, 0.3347, 0.9993], ["Si", 0.3326, 0.665, 0.9998], ["Si", 0.3324, 0.1686, 0.9992], ["Si", 0.5031, 0.5029, 0.0004], ["Si", 0.6643, 0.8336, 0.0005], ["Si", 0.5011, 0.0046, 0.9997], ["Si", 0.6706, 0.336, 0.9997], ["Si", 0.8361, 0.6684, 0.002], ["Si", 0.8336, 0.1631, 0.9981], ["C", 0.1668, 0.6671, 0.0135], ["C", 0.3344, 0.0033, 0.0133], ["C", 0.1649, 0.1656, 0.0129], ["C", 0.3348, 0.4996, 0.0141], ["C", 0.4985, 0.8358, 0.0137], ["C", 0.5011, 0.3337, 0.0133], ["C", 0.6671, 0.6683, 0.0146], ["C", 0.8318, 0.9995, 0.0142], ["C", 0.6696, 0.1684, 0.013], ["C", 0.8343, 0.4998, 0.0144], ["C", 0.0043, 0.8362, 0.0135], ["C", 0.9992, 0.3314, 0.0129], ["Si", 0.1664, 0.6668, 0.056], ["Si", 0.3333, 0.0004, 0.0561], ["Si", 0.1663, 0.1663, 0.056], ["Si", 0.3334, 0.4999, 0.0564], ["Si", 0.4995, 0.834, 0.0563], ["Si", 0.5001, 0.3331, 0.0563], ["Si", 0.6664, 0.6669, 0.0568], ["Si", 0.8333, 0.0003, 0.0564], ["Si", 0.6676, 0.167, 0.0561], ["Si", 0.8336, 0.4996, 0.0566], ["Si", 0.0015, 0.8342, 0.0562], ["Si", 0.9997, 0.3328, 0.0558], ["C", 0.1667, 0.5, 0.0705], ["C", 0.3333, 0.8333, 0.0705], ["C", 0.1667, 1.0, 0.0705], ["C", 0.3333, 0.3333, 0.0705], ["C", 0.5, 0.6667, 0.0705], ["C", 0.5, 0.1667, 0.0705], ["C", 0.6667, 0.5, 0.0705], ["C", 0.8333, 0.8333, 0.0705], ["C", 0.6667, 1.0, 0.0705], ["C", 0.8333, 0.3333, 0.0705], ["C", 0.0, 0.6667, 0.0705], ["C", 0.0, 0.1667, 0.0705], ["Si", 0.1667, 0.5, 0.113], ["Si", 0.3333, 0.8333, 0.113], ["Si", 0.1667, 1.0, 0.113], ["Si", 0.3333, 0.3333, 0.113], ["Si", 0.5, 0.6667, 0.113], ["Si", 0.5, 0.1667, 0.113], ["Si", 0.6667, 0.5, 0.113], ["Si", 0.8333, 0.8333, 0.113], ["Si", 0.6667, 1.0, 0.113], ["Si", 0.8333, 0.3333, 0.113], ["Si", 0.0, 0.6667, 0.113], ["Si", 0.0, 0.1667, 0.113], ["C", 0.1667, 0.6667, 0.1272], ["C", 0.3333, 0.0, 0.1272], ["C", 0.1667, 0.1667, 0.1272], ["C", 0.3333, 0.5, 0.1272], ["C", 0.5, 0.8333, 0.1272], ["C", 0.5, 0.3333, 0.1272], ["C", 0.6667, 0.6667, 0.1272], ["C", 0.8333, 0.0, 0.1272], ["C", 0.6667, 0.1667, 0.1272], ["C", 0.8333, 0.5, 0.1272], ["C", 0.0, 0.8333, 0.1272], ["C", 0.0, 0.3333, 0.1272], ["Si", 0.1667, 0.6667, 0.1695], ["Si", 0.3333, 0.0, 0.1695], ["Si", 0.1667, 0.1667, 0.1695], ["Si", 0.3333, 0.5, 0.1695], ["Si", 0.5, 0.8333, 0.1695], ["Si", 0.5, 0.3333, 0.1695], ["Si", 0.6667, 0.6667, 0.1695], ["Si", 0.8333, 0.0, 0.1695], ["Si", 0.6667, 0.1667, 0.1695], ["Si", 0.8333, 0.5, 0.1695], ["Si", 0.0, 0.8333, 0.1695], ["Si", 0.0, 0.3333, 0.1695], ["C", 1.0, 0.5, 0.1835], ["C", 0.1667, 0.8333, 0.1835], ["C", 0.0, 0.0, 0.1835], ["C", 0.1667, 0.3333, 0.1835], ["C", 0.3333, 0.6667, 0.1835], ["C", 0.3333, 0.1667, 0.1835], ["C", 0.5, 0.5, 0.1835], ["C", 0.6667, 0.8333, 0.1835], ["C", 0.5, 1.0, 0.1835], ["C", 0.6667, 0.3333, 0.1835], ["C", 0.8333, 0.6667, 0.1835], ["C", 0.8333, 0.1667, 0.1835], ["Si", 1.0, 0.5, 0.226], ["Si", 0.1667, 0.8333, 0.226], ["Si", 0.0, 0.0, 0.226], ["Si", 0.1667, 0.3333, 0.226], ["Si", 0.3333, 0.6667, 0.226], ["Si", 0.3333, 0.1667, 0.226], ["Si", 0.5, 0.5, 0.226], ["Si", 0.6667, 0.8333, 0.226], ["Si", 0.5, 1.0, 0.226], ["Si", 0.6667, 0.3333, 0.226], ["Si", 0.8333, 0.6667, 0.226], ["Si", 0.8333, 0.1667, 0.226], ["C", 0.1667, 0.6667, 0.2402], ["C", 0.3333, 0.0, 0.2402], ["C", 0.1667, 0.1667, 0.2402], ["C", 0.3333, 0.5, 0.2402], ["C", 0.5, 0.8333, 0.2402], ["C", 0.5, 0.3333, 0.2402], ["C", 0.6667, 0.6667, 0.2402], ["C", 0.8333, 0.0, 0.2402], ["C", 0.6667, 0.1667, 0.2402], ["C", 0.8333, 0.5, 0.2402], ["C", 0.0, 0.8333, 0.2402], ["C", 0.0, 0.3333, 0.2402], ["H", 0.1667, 0.6667, 0.2642], ["H", 0.3333, 0.0, 0.2642], ["H", 0.1667, 0.1667, 0.2642], ["H", 0.3333, 0.5, 0.2642], ["H", 0.5, 0.8333, 0.2642], ["H", 0.5, 0.3333, 0.2642], ["H", 0.6667, 0.6667, 0.2642], ["H", 0.8333, 0.0, 0.2642], ["H", 0.6667, 0.1667, 0.2642], ["H", 0.8333, 0.5, 0.2642], ["H", 0.0, 0.8333, 0.2642], ["H", 0.0, 0.3333, 0.2642], ["O", 0.18, 0.3387, 0.9627], ["O", 0.1448, 0.3612, 0.8501], ["Y", 0.9759, 0.889, 0.7403], ["O", 0.3678, 0.5417, 0.9075], ["Y", 0.5507, 0.1279, 0.7442], ["O", 0.604, 0.5605, 0.8484], ["O", 0.6696, 0.3334, 0.9618], ["O", 0.951, 0.4662, 0.7158], ["O", 0.7497, 0.1519, 0.7119], ["O", 0.8823, 0.1816, 0.8014], ["Y", 0.7763, 0.5083, 0.7462], ["Hf", 0.6266, 0.7902, 0.7489], ["O", 0.7596, 0.2867, 0.7645], ["O", 0.343, 0.0149, 0.9081], ["Y", 0.0048, 0.708, 0.8116], ["O", 0.5163, 0.675, 0.7033], ["O", 0.7186, 0.2481, 0.8455], ["Y", 0.2648, 0.2937, 0.7486], ["O", 0.2662, 0.9196, 0.8081], ["Hf", 0.5825, 0.5599, 0.8039], ["O", 0.827, 0.1465, 0.9604], ["O", 0.5297, 0.9135, 0.7557], ["Hf", 0.1473, 0.5603, 0.739], ["O", 0.4019, 0.1917, 0.7696], ["O", 0.7272, 0.4743, 0.7989], ["O", 0.3098, 0.1525, 0.6498], ["Hf", 0.2462, 0.5485, 0.8763], ["O", 0.1047, 0.0718, 0.7787], ["O", 0.3153, 0.6327, 0.8344], ["Hf", 0.0453, 0.162, 0.8751], ["O", 0.948, 0.9745, 0.8998], ["Hf", 0.2799, 0.1111, 0.807], ["Y", 0.1239, 0.9718, 0.9308], ["O", 0.8335, 0.6658, 0.7087], ["Hf", 0.1363, 0.1153, 0.682], ["O", 0.8001, 0.4895, 0.907], ["O", 0.9758, 0.9924, 0.9621], ["O", 0.6162, 0.9326, 0.9077], ["Hf", 0.7944, 0.9625, 0.9318], ["O", 0.642, 0.3297, 0.7093], ["Y", 0.8755, 0.3409, 0.9292], ["O", 0.3369, 0.647, 0.6529], ["Hf", 0.8187, 0.3352, 0.8076], ["O", 0.5128, 0.365, 0.9139], ["O", 0.9803, 0.4971, 0.6538], ["Y", 0.0267, 0.6955, 0.6836], ["O", 0.1106, 0.8239, 0.8563], ["O", 0.3495, 0.2952, 0.6988], ["O", 0.4181, 0.0466, 0.7046], ["Hf", 0.5052, 0.1822, 0.934], ["O", 0.3343, 0.178, 0.9608], ["O", 0.0507, 0.4748, 0.8949], ["O", 0.2591, 0.6404, 0.7771], ["Y", 0.4248, 0.8237, 0.8035], ["Hf", 0.7113, 0.7261, 0.6825], ["Hf", 0.6889, 0.0714, 0.8721], ["O", 0.5734, 0.7416, 0.7952], ["O", 0.8163, 0.9971, 0.8506], ["Hf", 0.3338, 0.3778, 0.9333], ["O", 0.5123, 0.5013, 0.9629], ["O", 0.839, 0.1929, 0.652], ["O", 0.6315, 0.6009, 0.7567], ["Y", 0.406, 0.8525, 0.6817], ["O", 0.1868, 0.3325, 0.6533], ["O", 0.1, 0.0921, 0.8361], ["Hf", 0.9169, 0.0096, 0.8095], ["O", 0.1026, 0.9332, 0.6998], ["Y", 0.8927, 0.1725, 0.7486], ["O", 0.6621, 0.8375, 0.9639], ["Hf", 0.1913, 0.4597, 0.8072], ["O", 0.9934, 0.4922, 0.9629], ["O", 0.1021, 0.364, 0.7655], ["O", 0.8222, 0.9468, 0.7669], ["O", 0.8345, 0.6668, 0.9659], ["Hf", 0.3515, 0.4924, 0.6802], ["O", 0.2598, 0.7431, 0.8884], ["O", 0.7798, 0.8756, 0.7143], ["O", 0.2025, 0.2166, 0.9047], ["Hf", 0.816, 0.3148, 0.6836], ["O", 0.8602, 0.8002, 0.8162], ["Hf", 0.4809, 0.215, 0.6792], ["O", 0.1906, 0.8472, 0.9614], ["O", 0.3945, 0.1588, 0.8463], ["O", 0.0629, 0.1501, 0.7209], ["O", 0.6678, 0.3284, 0.652], ["O", 0.9948, 0.0129, 0.6502], ["Y", 0.8147, 0.774, 0.868], ["O", 0.9803, 0.7646, 0.9117], ["O", 0.3606, 0.4148, 0.7961], ["O", 0.7052, 0.7285, 0.9118], ["Y", 0.3902, 0.8208, 0.9322], ["O", 0.2208, 0.7201, 0.7098], ["O", 0.5025, 0.0378, 0.6507], ["Y", 0.6379, 0.3833, 0.8682], ["O", 0.9882, 0.6984, 0.7614], ["O", 0.8401, 0.686, 0.6514], ["Hf", 0.3219, 0.9553, 0.8638], ["O", 0.4963, 0.9468, 0.8486], ["O", 0.3364, 0.6616, 0.9638], ["Hf", 0.7002, 0.5692, 0.9339], ["O", 0.6668, 0.8368, 0.6515], ["O", 0.6401, 0.1991, 0.9014], ["O", 0.0169, 0.4982, 0.8122], ["O", 0.5007, 0.0209, 0.962], ["O", 0.8684, 0.5872, 0.8537], ["O", 0.2013, 0.8285, 0.6512], ["Hf", 0.0142, 0.643, 0.8866], ["O", 0.8815, 0.1724, 0.898], ["O", 0.2493, 0.4707, 0.7185], ["O", 0.5217, 0.5144, 0.6533]]}, "structure_after_r2scan": {"lattice_angstrom": [[9.228, 5.328, 0.0], [-9.228, 5.328, 0.0], [0.0, 0.0, 44.555]], "sites_fractional": [["Si", 0.997, 0.4984, 0.6169], ["Si", 0.1744, 0.8331, 0.6154], ["Si", 0.9969, 0.9998, 0.6142], ["Si", 0.1679, 0.3317, 0.6159], ["Si", 0.3322, 0.6616, 0.6156], ["Si", 0.326, 0.1617, 0.6131], ["Si", 0.5065, 0.5029, 0.6157], ["Si", 0.6665, 0.8363, 0.6154], ["Si", 0.5021, 0.0091, 0.6146], ["Si", 0.6683, 0.3329, 0.6146], ["Si", 0.8359, 0.671, 0.6149], ["Si", 0.8351, 0.1698, 0.616], ["C", 0.1659, 0.6624, 0.6017], ["C", 0.3338, 0.0007, 0.5999], ["C", 0.1637, 0.1664, 0.6002], ["C", 0.3364, 0.4983, 0.6018], ["C", 0.4976, 0.835, 0.6025], ["C", 0.4992, 0.3321, 0.6021], ["C", 0.6684, 0.6694, 0.601], ["C", 0.8316, 0.0015, 0.601], ["C", 0.67, 0.1694, 0.6003], ["C", 0.8331, 0.5014, 0.6015], ["C", 0.005, 0.8351, 0.6016], ["C", 0.003, 0.3353, 0.6021], ["Si", 0.1661, 0.6652, 0.559], ["Si", 0.333, 0.9996, 0.5581], ["Si", 0.1657, 0.1667, 0.5582], ["Si", 0.3337, 0.4995, 0.5589], ["Si", 0.4993, 0.8337, 0.5591], ["Si", 0.5, 0.3333, 0.5588], ["Si", 0.6668, 0.667, 0.5587], ["Si", 0.8327, 0.0004, 0.5587], ["Si", 0.6675, 0.167, 0.5584], ["Si", 0.8335, 0.5001, 0.5589], ["Si", 0.0012, 0.8336, 0.5589], ["Si", 0.0008, 0.3339, 0.5592], ["C", 0.1667, 0.5, 0.5446], ["C", 0.3333, 0.8333, 0.5446], ["C", 0.1667, 1.0, 0.5446], ["C", 0.3333, 0.3333, 0.5446], ["C", 0.5, 0.6667, 0.5446], ["C", 0.5, 0.1667, 0.5446], ["C", 0.6667, 0.5, 0.5446], ["C", 0.8333, 0.8333, 0.5446], ["C", 0.6667, 1.0, 0.5446], ["C", 0.8333, 0.3333, 0.5446], ["C", 0.0, 0.6667, 0.5446], ["C", 0.0, 0.1667, 0.5446], ["Si", 0.1667, 0.5, 0.502], ["Si", 0.3333, 0.8333, 0.502], ["Si", 0.1667, 1.0, 0.502], ["Si", 0.3333, 0.3333, 0.502], ["Si", 0.5, 0.6667, 0.502], ["Si", 0.5, 0.1667, 0.502], ["Si", 0.6667, 0.5, 0.502], ["Si", 0.8333, 0.8333, 0.502], ["Si", 0.6667, 1.0, 0.502], ["Si", 0.8333, 0.3333, 0.502], ["Si", 0.0, 0.6667, 0.502], ["Si", 0.0, 0.1667, 0.502], ["C", 0.1667, 0.6667, 0.4879], ["C", 0.3333, 0.0, 0.4879], ["C", 0.1667, 0.1667, 0.4879], ["C", 0.3333, 0.5, 0.4879], ["C", 0.5, 0.8333, 0.4879], ["C", 0.5, 0.3333, 0.4879], ["C", 0.6667, 0.6667, 0.4879], ["C", 0.8333, 0.0, 0.4879], ["C", 0.6667, 0.1667, 0.4879], ["C", 0.8333, 0.5, 0.4879], ["C", 0.0, 0.8333, 0.4879], ["C", 0.0, 0.3333, 0.4879], ["Si", 0.1667, 0.6667, 0.4455], ["Si", 0.3333, 0.0, 0.4455], ["Si", 0.1667, 0.1667, 0.4455], ["Si", 0.3333, 0.5, 0.4455], ["Si", 0.5, 0.8333, 0.4455], ["Si", 0.5, 0.3333, 0.4455], ["Si", 0.6667, 0.6667, 0.4455], ["Si", 0.8333, 0.0, 0.4455], ["Si", 0.6667, 0.1667, 0.4455], ["Si", 0.8333, 0.5, 0.4455], ["Si", 0.0, 0.8333, 0.4455], ["Si", 0.0, 0.3333, 0.4455], ["C", 1.0, 0.5, 0.4315], ["C", 0.1667, 0.8333, 0.4315], ["C", 0.0, 0.0, 0.4315], ["C", 0.1667, 0.3333, 0.4315], ["C", 0.3333, 0.6667, 0.4315], ["C", 0.3333, 0.1667, 0.4315], ["C", 0.5, 0.5, 0.4315], ["C", 0.6667, 0.8333, 0.4315], ["C", 0.5, 1.0, 0.4315], ["C", 0.6667, 0.3333, 0.4315], ["C", 0.8333, 0.6667, 0.4315], ["C", 0.8333, 0.1667, 0.4315], ["Si", 1.0, 0.5, 0.389], ["Si", 0.1667, 0.8333, 0.389], ["Si", 0.0, 0.0, 0.389], ["Si", 0.1667, 0.3333, 0.389], ["Si", 0.3333, 0.6667, 0.389], ["Si", 0.3333, 0.1667, 0.389], ["Si", 0.5, 0.5, 0.389], ["Si", 0.6667, 0.8333, 0.389], ["Si", 0.5, 1.0, 0.389], ["Si", 0.6667, 0.3333, 0.389], ["Si", 0.8333, 0.6667, 0.389], ["Si", 0.8333, 0.1667, 0.389], ["C", 0.1667, 0.6667, 0.3749], ["C", 0.3333, 0.0, 0.3749], ["C", 0.1667, 0.1667, 0.3749], ["C", 0.3333, 0.5, 0.3749], ["C", 0.5, 0.8333, 0.3749], ["C", 0.5, 0.3333, 0.3749], ["C", 0.6667, 0.6667, 0.3749], ["C", 0.8333, 0.0, 0.3749], ["C", 0.6667, 0.1667, 0.3749], ["C", 0.8333, 0.5, 0.3749], ["C", 0.0, 0.8333, 0.3749], ["C", 0.0, 0.3333, 0.3749], ["H", 0.1667, 0.6667, 0.3509], ["H", 0.3333, 0.0, 0.3509], ["H", 0.1667, 0.1667, 0.3509], ["H", 0.3333, 0.5, 0.3509], ["H", 0.5, 0.8333, 0.3509], ["H", 0.5, 0.3333, 0.3509], ["H", 0.6667, 0.6667, 0.3509], ["H", 0.8333, 0.0, 0.3509], ["H", 0.6667, 0.1667, 0.3509], ["H", 0.8333, 0.5, 0.3509], ["H", 0.0, 0.8333, 0.3509], ["H", 0.0, 0.3333, 0.3509], ["Si", 0.999, 0.4986, 0.999], ["Si", 0.1692, 0.8323, 0.9984], ["Si", 0.9935, 0.9964, 0.9997], ["Si", 0.166, 0.3331, 0.9998], ["Si", 0.3311, 0.6636, 0.0001], ["Si", 0.3307, 0.1663, 0.9996], ["Si", 0.5006, 0.5006, 0.0006], ["Si", 0.6634, 0.8318, 0.0007], ["Si", 0.4992, 0.0019, 0.9999], ["Si", 0.6681, 0.3337, 1.0], ["Si", 0.8338, 0.6662, 0.0019], ["Si", 0.8321, 0.1616, 0.9987], ["C", 0.1652, 0.6652, 0.0137], ["C", 0.3332, 0.0014, 0.0136], ["C", 0.1637, 0.1641, 0.0131], ["C", 0.3333, 0.4984, 0.0143], ["C", 0.4977, 0.8341, 0.0138], ["C", 0.4994, 0.332, 0.0135], ["C", 0.6654, 0.6664, 0.0147], ["C", 0.8307, 0.998, 0.0144], ["C", 0.6679, 0.1667, 0.0132], ["C", 0.8326, 0.4984, 0.0144], ["C", 0.0022, 0.8341, 0.0135], ["C", 0.9981, 0.3302, 0.0131], ["Si", 0.166, 0.6664, 0.056], ["Si", 0.3331, 0.0001, 0.0562], ["Si", 0.166, 0.1658, 0.0561], ["Si", 0.3332, 0.4997, 0.0565], ["Si", 0.4994, 0.8337, 0.0563], ["Si", 0.4998, 0.3328, 0.0563], ["Si", 0.666, 0.6665, 0.0567], ["Si", 0.833, 0.9999, 0.0565], ["Si", 0.6672, 0.1667, 0.0561], ["Si", 0.8332, 0.4992, 0.0565], ["Si", 0.001, 0.8337, 0.0562], ["Si", 0.9995, 0.3325, 0.0559], ["C", 0.1667, 0.5, 0.0705], ["C", 0.3333, 0.8333, 0.0705], ["C", 0.1667, 1.0, 0.0705], ["C", 0.3333, 0.3333, 0.0705], ["C", 0.5, 0.6667, 0.0705], ["C", 0.5, 0.1667, 0.0705], ["C", 0.6667, 0.5, 0.0705], ["C", 0.8333, 0.8333, 0.0705], ["C", 0.6667, 1.0, 0.0705], ["C", 0.8333, 0.3333, 0.0705], ["C", 0.0, 0.6667, 0.0705], ["C", 0.0, 0.1667, 0.0705], ["Si", 0.1667, 0.5, 0.113], ["Si", 0.3333, 0.8333, 0.113], ["Si", 0.1667, 1.0, 0.113], ["Si", 0.3333, 0.3333, 0.113], ["Si", 0.5, 0.6667, 0.113], ["Si", 0.5, 0.1667, 0.113], ["Si", 0.6667, 0.5, 0.113], ["Si", 0.8333, 0.8333, 0.113], ["Si", 0.6667, 1.0, 0.113], ["Si", 0.8333, 0.3333, 0.113], ["Si", 0.0, 0.6667, 0.113], ["Si", 0.0, 0.1667, 0.113], ["C", 0.1667, 0.6667, 0.1272], ["C", 0.3333, 0.0, 0.1272], ["C", 0.1667, 0.1667, 0.1272], ["C", 0.3333, 0.5, 0.1272], ["C", 0.5, 0.8333, 0.1272], ["C", 0.5, 0.3333, 0.1272], ["C", 0.6667, 0.6667, 0.1272], ["C", 0.8333, 0.0, 0.1272], ["C", 0.6667, 0.1667, 0.1272], ["C", 0.8333, 0.5, 0.1272], ["C", 0.0, 0.8333, 0.1272], ["C", 0.0, 0.3333, 0.1272], ["Si", 0.1667, 0.6667, 0.1695], ["Si", 0.3333, 0.0, 0.1695], ["Si", 0.1667, 0.1667, 0.1695], ["Si", 0.3333, 0.5, 0.1695], ["Si", 0.5, 0.8333, 0.1695], ["Si", 0.5, 0.3333, 0.1695], ["Si", 0.6667, 0.6667, 0.1695], ["Si", 0.8333, 0.0, 0.1695], ["Si", 0.6667, 0.1667, 0.1695], ["Si", 0.8333, 0.5, 0.1695], ["Si", 0.0, 0.8333, 0.1695], ["Si", 0.0, 0.3333, 0.1695], ["C", 1.0, 0.5, 0.1835], ["C", 0.1667, 0.8333, 0.1835], ["C", 0.0, 0.0, 0.1835], ["C", 0.1667, 0.3333, 0.1835], ["C", 0.3333, 0.6667, 0.1835], ["C", 0.3333, 0.1667, 0.1835], ["C", 0.5, 0.5, 0.1835], ["C", 0.6667, 0.8333, 0.1835], ["C", 0.5, 1.0, 0.1835], ["C", 0.6667, 0.3333, 0.1835], ["C", 0.8333, 0.6667, 0.1835], ["C", 0.8333, 0.1667, 0.1835], ["Si", 1.0, 0.5, 0.226], ["Si", 0.1667, 0.8333, 0.226], ["Si", 0.0, 0.0, 0.226], ["Si", 0.1667, 0.3333, 0.226], ["Si", 0.3333, 0.6667, 0.226], ["Si", 0.3333, 0.1667, 0.226], ["Si", 0.5, 0.5, 0.226], ["Si", 0.6667, 0.8333, 0.226], ["Si", 0.5, 1.0, 0.226], ["Si", 0.6667, 0.3333, 0.226], ["Si", 0.8333, 0.6667, 0.226], ["Si", 0.8333, 0.1667, 0.226], ["C", 0.1667, 0.6667, 0.2402], ["C", 0.3333, 0.0, 0.2402], ["C", 0.1667, 0.1667, 0.2402], ["C", 0.3333, 0.5, 0.2402], ["C", 0.5, 0.8333, 0.2402], ["C", 0.5, 0.3333, 0.2402], ["C", 0.6667, 0.6667, 0.2402], ["C", 0.8333, 0.0, 0.2402], ["C", 0.6667, 0.1667, 0.2402], ["C", 0.8333, 0.5, 0.2402], ["C", 0.0, 0.8333, 0.2402], ["C", 0.0, 0.3333, 0.2402], ["H", 0.1667, 0.6667, 0.2642], ["H", 0.3333, 0.0, 0.2642], ["H", 0.1667, 0.1667, 0.2642], ["H", 0.3333, 0.5, 0.2642], ["H", 0.5, 0.8333, 0.2642], ["H", 0.5, 0.3333, 0.2642], ["H", 0.6667, 0.6667, 0.2642], ["H", 0.8333, 0.0, 0.2642], ["H", 0.6667, 0.1667, 0.2642], ["H", 0.8333, 0.5, 0.2642], ["H", 0.0, 0.8333, 0.2642], ["H", 0.0, 0.3333, 0.2642], ["O", 0.1777, 0.3355, 0.9631], ["O", 0.1357, 0.3524, 0.8506], ["Y", 0.9699, 0.8809, 0.7402], ["O", 0.3567, 0.5313, 0.9076], ["Y", 0.5442, 0.1202, 0.7441], ["O", 0.5913, 0.5498, 0.8477], ["O", 0.6643, 0.3295, 0.962], ["O", 0.9472, 0.4587, 0.7163], ["O", 0.7448, 0.1468, 0.7117], ["O", 0.8805, 0.1768, 0.8017], ["Y", 0.7716, 0.5006, 0.7461], ["Hf", 0.6203, 0.7813, 0.749], ["O", 0.7525, 0.277, 0.7648], ["O", 0.3387, 0.0088, 0.9077], ["Y", 0.9919, 0.6974, 0.8122], ["O", 0.5133, 0.6675, 0.704], ["O", 0.7115, 0.2397, 0.8457], ["Y", 0.2587, 0.2855, 0.7486], ["O", 0.2672, 0.9189, 0.8099], ["Hf", 0.5727, 0.5477, 0.8034], ["O", 0.8251, 0.1441, 0.961], ["O", 0.5272, 0.9081, 0.7565], ["Hf", 0.1441, 0.5513, 0.7387], ["O", 0.3995, 0.187, 0.77], ["O", 0.7219, 0.4668, 0.7992], ["O", 0.3066, 0.1491, 0.6501], ["Hf", 0.239, 0.5415, 0.8763], ["O", 0.1006, 0.066, 0.7791], ["O", 0.3071, 0.6234, 0.8342], ["Hf", 0.0389, 0.1522, 0.8755], ["O", 0.9398, 0.9641, 0.9002], ["Hf", 0.2777, 0.1092, 0.8075], ["Y", 0.1205, 0.966, 0.9311], ["O", 0.8313, 0.6607, 0.709], ["Hf", 0.1329, 0.1107, 0.682], ["O", 0.7953, 0.4812, 0.9074], ["O", 0.9751, 0.9907, 0.9625], ["O", 0.6136, 0.9258, 0.9081], ["Hf", 0.7947, 0.9639, 0.9327], ["O", 0.6374, 0.3224, 0.7096], ["Y", 0.8714, 0.3365, 0.9296], ["O", 0.3339, 0.6433, 0.6531], ["Hf", 0.811, 0.3258, 0.8078], ["O", 0.5063, 0.3562, 0.9141], ["O", 0.9786, 0.4945, 0.654], ["Y", 0.0242, 0.6917, 0.6835], ["O", 0.1033, 0.8134, 0.8562], ["O", 0.3459, 0.2886, 0.6991], ["O", 0.4125, 0.0403, 0.7046], ["Hf", 0.4998, 0.1747, 0.9343], ["O", 0.3315, 0.1737, 0.9611], ["O", 0.045, 0.4686, 0.8952], ["O", 0.251, 0.6315, 0.7773], ["Y", 0.4175, 0.8144, 0.8036], ["Hf", 0.7079, 0.7208, 0.6822], ["Hf", 0.6836, 0.065, 0.8728], ["O", 0.5635, 0.7292, 0.795], ["O", 0.8129, 0.9934, 0.8508], ["Hf", 0.328, 0.3697, 0.9336], ["O", 0.5061, 0.4957, 0.963], ["O", 0.8374, 0.1888, 0.6522], ["O", 0.626, 0.592, 0.7568], ["Y", 0.4011, 0.8486, 0.6812], ["O", 0.1838, 0.3289, 0.6534], ["O", 0.0968, 0.0834, 0.8368], ["Hf", 0.9148, 0.0044, 0.8096], ["O", 0.0998, 0.9292, 0.7001], ["Y", 0.8856, 0.1637, 0.7483], ["O", 0.6624, 0.8358, 0.9641], ["Hf", 0.1814, 0.4498, 0.8075], ["O", 0.989, 0.4878, 0.9631], ["O", 0.0955, 0.356, 0.7653], ["O", 0.8156, 0.9386, 0.7674], ["O", 0.8283, 0.663, 0.9658], ["Hf", 0.348, 0.4876, 0.6798], ["O", 0.255, 0.7368, 0.8884], ["O", 0.7752, 0.8677, 0.7147], ["O", 0.1931, 0.2052, 0.9057], ["Hf", 0.8129, 0.3101, 0.6833], ["O", 0.8522, 0.7943, 0.8166], ["Hf", 0.4779, 0.2094, 0.679], ["O", 0.1877, 0.8454, 0.962], ["O", 0.392, 0.1556, 0.847], ["O", 0.0576, 0.1439, 0.721], ["O", 0.6654, 0.3255, 0.6522], ["O", 0.9916, 0.0078, 0.6506], ["Y", 0.7998, 0.7639, 0.8679], ["O", 0.9793, 0.7577, 0.9128], ["O", 0.35, 0.401, 0.7967], ["O", 0.6947, 0.7105, 0.9112], ["Y", 0.3868, 0.8154, 0.9321], ["O", 0.2176, 0.713, 0.7099], ["O", 0.5009, 0.0354, 0.651], ["Y", 0.6293, 0.3753, 0.8684], ["O", 0.9798, 0.6926, 0.7622], ["O", 0.8395, 0.6837, 0.6516], ["Hf", 0.3152, 0.9467, 0.8633], ["O", 0.4913, 0.9384, 0.8495], ["O", 0.3346, 0.6604, 0.9641], ["Hf", 0.6934, 0.5579, 0.9346], ["O", 0.6634, 0.8332, 0.652], ["O", 0.6375, 0.1923, 0.9022], ["O", 0.0081, 0.4892, 0.8128], ["O", 0.4977, 0.016, 0.9622], ["O", 0.856, 0.5823, 0.8545], ["O", 0.1991, 0.8263, 0.6515], ["Hf", 0.0066, 0.6363, 0.8868], ["O", 0.8777, 0.1653, 0.8989], ["O", 0.248, 0.4637, 0.7186], ["O", 0.5203, 0.512, 0.6537]]}, "definitions": "The barrier for holes is the channel's valence edge less the insulator's, and that for electrons is the insulator's conduction edge less the channel's. By our own rule, the glass's valence edge passes over one filled level for every 20 anions, which in oxides usually puts it 0.2 to 0.7 eV under the highest, and with nitrogen can put it further. Its conduction edge passes over up to as many empty levels that are spread over fewer than ten atoms.", "run_times": ["r²SCAN and HSE06 on the channel's crystal (8 atoms): 8 s on 16 vCPUs (Intel Xeon).", "melt, quench and vibrations of the glass with PET-MAD, 6 runs (98 atoms): 840 to 2,574 s each on 4 vCPUs (AMD EPYC, Intel Xeon).", "r²SCAN relaxation of the glass in the DFT code, 6 runs (98 atoms): 110 to 1,325 s each on 16 vCPUs (AMD EPYC, Intel Xeon).", "levels of the glass in the DFT code, once with HSE06 and twice with dielectric-dependent PBE0, 6 runs (98 atoms): 412 to 1,794 s each on 16 vCPUs (AMD EPYC, Intel Xeon).", "melt and quench of the insulator on the channel with PET-MAD, 10 runs (278 atoms): 1,078 to 1,983 s each on 16 vCPUs (AMD EPYC).", "r²SCAN relaxation of the stack in the DFT code, 10 runs (374 atoms): 321 to 508 s each on 16 vCPUs (Intel Xeon)."]}